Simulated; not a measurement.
{"formula": "Ca2Rh2AsP", "space_group": "Pmc2_1", "property": "electric field gradients and quadrupole couplings", "method": {"name": "r²SCAN", "program": "dft", "known_error": "In our tests on 74 crystals, 83 quadrupole couplings of various elements lay typically 10% from the measured ones, and within 25% four times in five, though small ones can be far off."}, "notes": ["The gradients are for atoms at rest. Vzz is the tensor's principal value of largest size. A coupling is the size of eQVzz/h, for the isotope's tabulated quadrupole moment Q (Stone, IAEA, INDC(NDS)-0833, 2021). A site's number counts its element's sites in the structure's order."], "caution": "Some of these results are doubtful; see the notes after them.", "structure": {"cell": {"a": 4.337, "b": 8.231, "c": 6.737}, "sites": [["Ca", "2a", 0, 0.0995, 0], ["Ca", "2a", 0, 0.3715, 0.4552], ["Rh", "2b", 0.5, 0.1611, 0.6966], ["Rh", "2b", 0.5, 0.3528, 0.0778], ["As", "2b", 0.5, 0.125, 0.3288], ["P", "2b", 0.5, 0.4219, 0.7599]], "relaxed_in": "r²SCAN", "starting_structure": "a calculated one, made by putting other elements into a structure from the Materials Project or the Crystallography Open Database and relaxing it with the learned potential PET-OMat"}, "values": {"sites": {"Ca1": {"Vzz_1e21_V_per_m2": -2.19, "asymmetry": 0.17, "isotope": "43Ca", "quadrupole_coupling_size_MHz": 2.16, "highest_NQR_line_MHz": 0.461}, "Ca2": {"Vzz_1e21_V_per_m2": -1.11, "asymmetry": 0.38, "isotope": "43Ca", "quadrupole_coupling_size_MHz": 1.09, "highest_NQR_line_MHz": 0.231}, "Rh1": {"Vzz_1e21_V_per_m2": 7.08, "asymmetry": 0.99}, "Rh2": {"Vzz_1e21_V_per_m2": 8.91, "asymmetry": 0.94}, "As": {"Vzz_1e21_V_per_m2": 3.02, "asymmetry": 0.38, "Vzz_axis": "along c (towards a neighbouring Rh)", "isotope": "75As", "quadrupole_coupling_size_MHz": 22.7, "highest_NQR_line_MHz": 11.6}, "P": {"Vzz_1e21_V_per_m2": 5.83, "asymmetry": 0.34}}}, "ground_state": {"method": "r²SCAN", "program": "dft", "energy_above_hull_meV_per_atom": 50, "magnetic_order": "none"}, "notes_on_the_results": {"notes": ["By Löwdin's projections, As's p orbital along the axis of Vzz holds 1.25 electrons, and the two across it 1.34 each on average. These counts move charge from anions to cations, so they compare only between sites with like neighbours, and to about 0.03 electron. In our tests an imbalance of under 0.2 electron followed the gradient poorly.", "At Ca1, Ca2, Rh1, Rh2 and P, a coarser mesh of k-points may change the gradient by up to a quarter, or by 0.04 × 10²¹ V/m² where it is small.", "Where the asymmetry is near 1, Vzz's sign and axis say little."]}, "run_times": {"this_property": ["r²SCAN single point with electric field gradients (12 atoms, 770 k-points): 21 s on 16 vCPUs (AMD EPYC).", "r²SCAN single point with electric field gradients (12 atoms, 360 k-points): 42 s on 4 vCPUs (AMD EPYC).", "r²SCAN single point (12 atoms, 360 k-points): 48 s on 4 vCPUs (AMD EPYC).", "Together these used 12 vCPU-minutes."]}}